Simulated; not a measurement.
{"series": "Capture at the (+3/+2) level of Zr_In in bixbyite In₂O₃, alone and with a neighbouring defect", "what_changes": "the neighbour", "about": "These values are gathered from the members' own records, and the series may have further members that aren't given here. A pair of members is compared in the methods that have both. The methods disagree on it if two put it in opposite orders, each by more than any stated margin, and it's otherwise too close to tell if one is within that margin. Signs are counted likewise. A percentage is null where the mean size is within the margin. Agreement between methods doesn't show that they're right.", "quantities": [{"quantity": "the level above the valence band, in eV", "methods_and_checks": ["DFT, in supercells of 120 to 224 sites, with the screened hybrid HSE06, r²SCAN with 1/ε∞ of exact exchange (DD-r²SCAN), the middle-range hybrid HISS and plain r²SCAN. Each has its own band edges and its own curves, along the line between the two charges' minima. A small v is a vacancy. HSE06's levels passed their lab check, missing 55 measured ones, mostly in Si, Ge and GaN, by 0.13 eV on average (10% of the gap), while HISS's and r²SCAN's failed it. HSE06's differences within a host missed by 0.14 eV, nearly their own mean size, its only three in oxides were about 0.4 eV too shallow, and no gate oxide or silicon nitride was checked."], "members": [{"member": "Zr_In–v_O", "note": "It lies on site 2 of In's 2 kinds (6 O at a mean 2.19 Å in the crystal). Its own record has further notes.", "HSE06": 2.33, "DD-r²SCAN": 2.82, "HISS": 2.99, "r²SCAN": 1.48}, {"member": "C_O–Zr_In", "note": "It lies on site 2 of In's 2 kinds (6 O at a mean 2.19 Å in the crystal). +3 is never the stable charge. Its own record has further notes. In C_O–Zr_In(+3), C has left its site. In C_O–Zr_In(+2), C has left its site.", "HSE06": 1.91, "DD-r²SCAN": 2.47, "HISS": 2.47, "r²SCAN": 1.21}, {"member": "N_O–Zr_In", "note": "It lies on site 2 of In's 2 kinds (6 O at a mean 2.19 Å in the crystal). Its own record has further notes.", "HSE06": 0.9, "DD-r²SCAN": 1.4, "HISS": 1.45, "r²SCAN": 0.13}, {"member": "Mo_In–Zr_In", "note": "It lies on site 2 of In's 2 kinds (6 O at a mean 2.19 Å in the crystal) and site 2 of In's 2 kinds (6 O at a mean 2.19 Å in the crystal). Its own record has further notes.", "HSE06": 1.99, "DD-r²SCAN": 2.28, "HISS": 2.24, "r²SCAN": 1.38}], "agreement": {"margin": 0.03, "all methods": {"on_each_member's_sign": {"agree": 4, "disagree": 0}, "on_each_pair's_order": {"agree": 5}}, "DD-r²SCAN against HSE06": {"on_each_member's_sign": {"agree": 4, "disagree": 0}, "on_each_pair's_order": {"agree": 5}, "mean_difference": 0.46, "mean_absolute_difference_as_percent_of_the_mean_size": 25.8, "mean_absolute_difference_in_changes_between_members_as_percent_of_their_mean_size": 18.8}, "HISS against HSE06": {"on_each_member's_sign": {"agree": 4, "disagree": 0}, "on_each_pair's_order": {"agree": 5}, "mean_difference": 0.505, "mean_absolute_difference_as_percent_of_the_mean_size": 28.3, "mean_absolute_difference_in_changes_between_members_as_percent_of_their_mean_size": 28.4}, "r²SCAN against HSE06": {"on_each_member's_sign": {"agree": 4, "disagree": 0}, "on_each_pair's_order": {"agree": 6, "disagree": 0}, "mean_difference": -0.733, "mean_absolute_difference_as_percent_of_the_mean_size": 41.1, "mean_absolute_difference_in_changes_between_members_as_percent_of_their_mean_size": 18.1}}}, {"quantity": "the mean of the two charges' relaxation energies, in eV", "methods_and_checks": ["DFT, in supercells of 120 to 224 sites, with the screened hybrid HSE06, r²SCAN with 1/ε∞ of exact exchange (DD-r²SCAN), the middle-range hybrid HISS and plain r²SCAN. Each has its own band edges and its own curves, along the line between the two charges' minima. A small v is a vacancy. These missed their lab check: 20 in HSE06, mostly in GaN, were too large by 0.17 eV on average (53% of their mean), as an offset and not a factor, though changes within a host were good to 28%."], "members": [{"member": "Zr_In–v_O", "note": "It lies on site 2 of In's 2 kinds (6 O at a mean 2.19 Å in the crystal). Its own record has further notes. HSE06's, DD-r²SCAN's, HISS's and r²SCAN's rest on an extended curve."}, {"member": "C_O–Zr_In", "note": "It lies on site 2 of In's 2 kinds (6 O at a mean 2.19 Å in the crystal). +3 is never the stable charge. Its own record has further notes. In C_O–Zr_In(+3), C has left its site. In C_O–Zr_In(+2), C has left its site. HSE06's, DD-r²SCAN's, HISS's and r²SCAN's rest on an extended curve.", "HSE06": 0.96, "DD-r²SCAN": 1.05, "HISS": 1.13}, {"member": "N_O–Zr_In", "note": "It lies on site 2 of In's 2 kinds (6 O at a mean 2.19 Å in the crystal). Its own record has further notes. r²SCAN's rests on an extended curve.", "HSE06": 1.23, "DD-r²SCAN": 1.31, "HISS": 1.4, "r²SCAN": 1.01}, {"member": "Mo_In–Zr_In", "note": "It lies on site 2 of In's 2 kinds (6 O at a mean 2.19 Å in the crystal) and site 2 of In's 2 kinds (6 O at a mean 2.19 Å in the crystal). Its own record has further notes. HSE06's and r²SCAN's rest on an extended curve.", "HSE06": 1.01, "DD-r²SCAN": 1.09, "HISS": 1.17, "r²SCAN": 0.79}]}, {"quantity": "the classical barrier to capturing an electron, in eV, where the level is in the gap and the curves give one under 2.5", "methods_and_checks": ["DFT, in supercells of 120 to 224 sites, with the screened hybrid HSE06, r²SCAN with 1/ε∞ of exact exchange (DD-r²SCAN), the middle-range hybrid HISS and plain r²SCAN. Each has its own band edges and its own curves, along the line between the two charges' minima. A small v is a vacancy. These missed their lab check: half of 16 in HSE06 were 0.12 to 2.3 eV where the measured activation energy is under 0.09, so a high one doesn't show that the real capture is slow."], "members": [{"member": "Zr_In–v_O", "note": "It lies on site 2 of In's 2 kinds (6 O at a mean 2.19 Å in the crystal). Its own record has further notes. HSE06's, DD-r²SCAN's, HISS's and r²SCAN's rest on an extended curve.", "HSE06": 0.04, "DD-r²SCAN": 0.0, "HISS": 0.03, "r²SCAN": 0.04}, {"member": "C_O–Zr_In", "note": "It lies on site 2 of In's 2 kinds (6 O at a mean 2.19 Å in the crystal). +3 is never the stable charge. Its own record has further notes. In C_O–Zr_In(+3), C has left its site. In C_O–Zr_In(+2), C has left its site. HSE06's, DD-r²SCAN's, HISS's and r²SCAN's rest on an extended curve.", "HSE06": 0.02, "DD-r²SCAN": 0.0, "HISS": 0.0, "r²SCAN": 0.04}, {"member": "N_O–Zr_In", "note": "It lies on site 2 of In's 2 kinds (6 O at a mean 2.19 Å in the crystal). Its own record has further notes. r²SCAN's rests on an extended curve.", "HSE06": 0.03, "HISS": 0.07, "r²SCAN": 0.04}, {"member": "Mo_In–Zr_In", "note": "It lies on site 2 of In's 2 kinds (6 O at a mean 2.19 Å in the crystal) and site 2 of In's 2 kinds (6 O at a mean 2.19 Å in the crystal). Its own record has further notes. HSE06's, DD-r²SCAN's, HISS's and r²SCAN's rest on an extended curve.", "HSE06": 0.04, "DD-r²SCAN": 0.0, "HISS": 0.0, "r²SCAN": 0.07}]}, {"quantity": "the classical barrier to capturing a hole, in eV, where the level is in the gap and the curves give one under 2.5", "methods_and_checks": ["DFT, in supercells of 120 to 224 sites, with the screened hybrid HSE06, r²SCAN with 1/ε∞ of exact exchange (DD-r²SCAN), the middle-range hybrid HISS and plain r²SCAN. Each has its own band edges and its own curves, along the line between the two charges' minima. A small v is a vacancy. These missed their lab check: half of 16 in HSE06 were 0.12 to 2.3 eV where the measured activation energy is under 0.09, so a high one doesn't show that the real capture is slow."], "members": [{"member": "Zr_In–v_O", "note": "It lies on site 2 of In's 2 kinds (6 O at a mean 2.19 Å in the crystal). Its own record has further notes."}, {"member": "C_O–Zr_In", "note": "It lies on site 2 of In's 2 kinds (6 O at a mean 2.19 Å in the crystal). +3 is never the stable charge. Its own record has further notes. In C_O–Zr_In(+3), C has left its site. In C_O–Zr_In(+2), C has left its site.", "r²SCAN": 0.04}, {"member": "N_O–Zr_In", "note": "It lies on site 2 of In's 2 kinds (6 O at a mean 2.19 Å in the crystal). Its own record has further notes.", "HSE06": 0.02, "DD-r²SCAN": 0.01, "HISS": 0.0}, {"member": "Mo_In–Zr_In", "note": "It lies on site 2 of In's 2 kinds (6 O at a mean 2.19 Å in the crystal) and site 2 of In's 2 kinds (6 O at a mean 2.19 Å in the crystal). Its own record has further notes. HSE06's, DD-r²SCAN's, HISS's and r²SCAN's rest on an extended curve.", "r²SCAN": 0.09}]}]}